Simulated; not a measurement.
{"formula": "CaY2S4", "space_group": "Pnma", "property": "point defect", "of": {"defect": "Y on Ca's site"}, "method": {"name": "HSE06 supercell at one k-point, with the atoms held where r²SCAN left them after a search in PBEsol, and corrected for its size", "program": "VASP 6.6.1, with our DFT code for the band gap and the permittivities, and pydefect 0.10.1 for the correction"}, "notes": ["Charges from +1 to −1 were calculated, in a supercell of 84 atoms whose images lie 11.7 Å apart. There, at one mean-value k-point, away from Γ, VASP relaxed ten defect structures with PBEsol, and then, with r²SCAN, the best at each charge that the defect held. A relaxation stops, often at its first step in the second functional, once it is predicted to gain under 4 meV more in the first or 8 meV in the second, and that gain is counted. One that runs out of steps may have up to 50 meV left. The size correction (after Kumagai and Oba) uses a static permittivity of 14.3 to 15.5 by axis.", "Only the nearest neighbours are listed, so longer bonds may be left out.", "The remaining notes are on the crystal's structure and ground state.", "The gap in r²SCAN is typically 20 to 30% too narrow, by our tests."], "caution": "Some of these results are doubtful; see the notes after them.", "values": {"host_band_gap_eV": 2.47, "stable_charges": [1, 0], "further_charges_may_be_stable": true, "transition_levels": [{"charges": "+1/0", "above_valence_band_eV": 2.43, "below_conduction_band_eV": 0.03, "kind": "shallow donor"}]}, "structure": {"cell": {"a": 12.997, "b": 3.898, "c": 13.133}, "sites": [["Ca", "4c", 0.1298, 0.25, 0.0819], ["Y", "4c", 0.3541, 0.25, 0.2967], ["Y", "4c", 0.3917, 0.25, 0.9168], ["S", "4c", 0.0288, 0.25, 0.8824], ["S", "4c", 0.2442, 0.25, 0.4744], ["S", "4c", 0.2821, 0.25, 0.737], ["S", "4c", 0.4672, 0.25, 0.1173]], "relaxed_in": "r²SCAN", "starting_structure": "a calculated one from the Materials Project"}, "ground_state": {"method": "r²SCAN", "program": "our DFT code", "energy_above_hull_meV_per_atom": 0, "magnetic_order": "none"}, "notes_on_the_results": {"notes": ["VASP then ran HSE06 on two of the defect's structures and on the perfect cell, with the atoms held. Those are the states that were stable in r²SCAN or might become so, and the hybrid hasn't tested any other charge. The valence-band top is the perfect cell's highest level, moved by r²SCAN's step from its k-point to the true top, and the gap of 2.5 eV is HSE06's by our DFT code.", "As the Fermi level rises through the gap, the defect's charge goes from +1 to 0. (+1/0) is shallow: no deeper state of its electron was found, and a hydrogen-like model with a calculated band mass of 0.51 free-electron masses binds it by roughly 0.032 eV. No negative state was found to be stable in the gap.", "Counting from the valence-band top, the study from r²SCAN's energies, in the same gap, has (+1/0) shallow, about 0.032 eV from the conduction-band bottom by a hydrogen-like model.", "At a charge of +1, it has 7 S at 2.81 to 2.95 Å, where Ca had 7 S at 2.88 to 3.04 Å.", "At a charge of −1 the extra electrons spread widely from each of the search's usual starting structures that settled in PBEsol, whose conduction band lies too low. So four distorted starting structures were relaxed again at a k-point where that band lies 0.66 eV higher. None gave a settled structure with those electrons localised in the gap. A DX centre isn't ruled out.", "A shallow level's depth isn't the hybrid's own, since the model takes its mass and permittivity from the study in r²SCAN. HSE06 often makes so wide a gap too narrow, by a few tenths of an eV or, in the widest, by over 2 eV, so levels may lie further from one edge or both than is given, and one just inside the true gap may be missed.", "The remaining notes are on the crystal's structure and ground state.", "Learned potentials relaxed some other structures of this formula and put them higher, and DFT didn't calculate them, so one may still be lower."], "on_the_method": {"known_error": "This sort of defect wasn't checked systematically, but donors' levels deeper than 0.1 eV were 0.3 eV from measured ones on average, and anion vacancies' 0.5 eV."}}, "run_times": {"this_property": ["Our DFT code, r²SCAN single point (28 atoms, 20 k-points): 20 s on 4 vCPUs (AMD EPYC).", "Our DFT code, HSE06 single point (28 atoms, 24 k-points): 3.9 min on 32 vCPUs (AMD EPYC).", "Our DFT code, r²SCAN single point with band energies (28 atoms, 32 k-points, bands at 4 k-points): 10 s on 16 vCPUs (AMD EPYC).", "Our DFT code, r²SCAN DFPT Γ-point phonons, permittivity and Born charges with their ground state (28 atoms, 24 k-points, further k-points of its own for the field's response): 3.6 min on 16 vCPUs (AMD EPYC).", "pydefect, finite-size charge corrections, 10 runs: 2 to 3 s each on 4 vCPUs, summing to 21 s.", "Its runs, timed or not, include those on the perfect crystal, and the semilocal search for the defect's structures."]}}